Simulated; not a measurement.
{"formula": "Ti2AlC", "space_group": "P6_3/mmc", "property": "the elastic constants, and the bulk, shear and Young's moduli", "method": {"name": "small strains, starting from the crystal as relaxed in BLYP", "program": "our DFT code", "run_in": "BLYP", "as_run": ["Our DFT code strained the relaxed crystal, in BLYP."], "in_general": "The cell is strained slightly along each independent direction, its atoms are relaxed, and the elastic constants are read from the stresses, in the ground state's own method and magnetic order. The moduli are Hill's means for a dense polycrystal at 0 K. They say how a perfect crystal gives at first, and nothing of when it yields or breaks. Our DFT code, VASP or ABINIT gives the forces and stresses, and our own scripts fit the constants to them. Outside our DFT code they also relax the atoms, and they correct VASP's stress for its cutoff."}, "notes": ["Our DFT code strained the relaxed crystal, in BLYP."], "structure": {"cell": {"a": 3.109, "c": 13.815}, "sites": [["Ti", "4f", "1/3", "2/3", 0.5832], ["Al", "2c", "1/3", "2/3", 0.25], ["C", "2a", 0, 0, 0]], "relaxed_in": "BLYP", "starting_structure": "a calculated one from the Materials Project"}, "values": {"bulk_modulus_in_GPa": 124, "shear_modulus_in_GPa": 101, "Young's_modulus_in_GPa": 239}, "notes_on_the_results": {"notes": ["Elastic constants in GPa (atoms relaxed under strains of about 2%, x along a and y in the plane of a and b): C₁₁ = 274, C₁₂ = 55.4, C₁₃ = 53.1, C₃₃ = 243, C₄₄ = 94.3.", "A polycrystal, by Hill's mean: bulk modulus 124 GPa, shear modulus 101 GPa, Young's modulus 239 GPa, Poisson's ratio 0.18."]}, "run_times": {"this_calculation": ["Our DFT code, BLYP relaxation in a fixed cell for the elastic constants, 4 runs (8 atoms, 2,420 k-points): from 6 s (3 steps) to 51 s (5 steps) on 16 vCPUs, summing to 94 s."]}}